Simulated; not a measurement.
{"formula": "Sc2Ni9Cu", "space_group": "P4/mmm", "property": "magnetocrystalline anisotropy and orbital moments", "method": {"name": "r²SCAN with spin–orbit coupling, in the projected form, by second variation, summed by tetrahedra, without the spins' canting", "program": "dft", "known_error": "On 20 ferromagnetic metals in our tests, given their measured structures and orders, it had the measured easy direction for 16 and the anisotropy constant within a factor of two for 10, but another order can reverse its sign. r²SCAN has no unique form for spins that can tilt. On 60 random magnets with small cells, in the DFT code but with smearing, older PAW data and coarser k-meshes, the spin–orbit part in its multicollinear form, which we trust less, differed from the projected form's by a median of 21%, and had the other sign for 6."}, "notes": ["The anisotropy is for 0 K, and includes the dipolar energy. We haven't tested the orbital moments against measurements.", "An element's sites are numbered as they come in the structure.", "The remaining notes are on the crystal's structure and ground state.", "r²SCAN can give a metal moments that are too large, or that the real one lacks, and can choose the wrong order."], "structure": {"cell": {"a": 3.632, "c": 10.775}, "sites": [["Sc", "2g", 0, 0, 0.3273], ["Ni", "1c", 0.5, 0.5, 0], ["Ni", "2e", 0, 0.5, 0.5], ["Ni", "2h", 0.5, 0.5, 0.3288], ["Ni", "4i", 0, 0.5, 0.1543], ["Cu", "1a", 0, 0, 0]], "relaxed_in": "r²SCAN", "starting_structure": "a calculated one from the Alexandria database"}, "values": {"anisotropy_constant_MJ_per_m3": -0.27, "anisotropy_energy_meV_per_magnetic_atom": -0.048, "easy_plane_at_right_angles_to": "c", "direction_is_clear_of_the_k_point_error": true, "field_that_turns_it_out_of_the_plane_T": 2.6, "spin_magnetisation_T": 0.26, "orbital_moments_μB": {"spins along c": {"Sc": -0.001, "Ni1": 0.053, "Ni2": 0.02, "Ni3": 0.014, "Ni4": 0.038, "Cu": 0.008}, "spins along a": {"Sc": -0.002, "Ni1": 0.051, "Ni2": 0.018, "Ni3": 0.019, "Ni4": 0.035, "Cu": 0.004}}}, "ground_state": {"method": "r²SCAN", "program": "dft", "energy_above_hull_meV_per_atom": 67, "magnetic_order": "ferromagnetic"}, "notes_on_the_results": {"notes": ["Spin–orbit coupling is added to the collinear state by second variation. In r²SCAN the spin moments within atomic spheres are Sc −0.10, Ni1 0.70, Ni2 0.29, Ni3 0.30, Ni4 0.51, Cu 0.06 μB.", "The spins lie in the plane at right angles to c. Along c they cost 0.048 meV per magnetic atom more, so K = −0.273 MJ/m³, to within about 0.087 from the k-points and how they are summed.", "In meV per magnetic atom, the energy along a less that along c is made of −0.0165 from spin–orbit coupling in second variation with smearing, −0.0309 from removing the smearing and −0.0011 from the dipolar fields between the atoms (without a sample's shape). Half the change in each element's spin–orbit energy is Sc −0.0011, Ni −0.0223, Cu +0.0084. That splits what two elements cause together equally between them, and would add up to the first part if second order were exact. The shares leave out what removing the smearing adds, so they are at best a rough guide to which element causes the anisotropy.", "Orbital moments are means over a site's atoms, projected on orthogonalised (Löwdin) atomic orbitals, in second variation, and positive where parallel to the atom's spin.", "As a magnet it has no easy axis, and so no magnetic hardness.", "The dipolar part is summed over the spin density of the run without spin–orbit coupling. It leaves out each atom's field on itself, taking an atom to be all the points that lie nearest to it.", "In its projected form, r²SCAN sees the spin density only along the direction that is being tested, so a tilt of the spins away from that direction has no exchange field. Symmetry lets the spins cant when they lie along some of these directions. The projected form leaves out the energy of that canting, which can exceed the whole anisotropy, and reverse its sign.", "The finest k-mesh has 7,776 points. The directions' energies are summed on it by tetrahedra, which have no smearing but converge more slowly with the k-mesh. The density, the spin and orbital moments and the elements' shares have a Gaussian smearing of 0.1 eV. The PAW data and the cutoff, of 528 eV, are the defaults of the DFT code."]}, "run_times": {"this_property": ["r²SCAN single point (12 atoms, 288 k-points, spin-polarised): 41 s on 4 vCPUs (Intel Xeon).", "NumPy and SciPy, dipolar sum over the spin density: 8 s on 4 vCPUs (Intel Xeon).", "r²SCAN single point with force-theorem magnetic anisotropy, continued from the converged state, 2 runs (12 atoms, 288 k-points, spin-polarised): 4.5 min (2,304-point k-mesh for the non-self-consistent bands) and 13 min (7,776-point k-mesh for the non-self-consistent bands) on 4 vCPUs (Intel Xeon).", "Together these used 75 vCPU-minutes."]}}